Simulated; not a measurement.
{"formula": "KMoBr6", "space_group": "C2/c", "property": "magnetic ground state among collinear orders", "method": {"name": "r²SCAN+U+rVV10 (U = 2.7 eV on Mo)", "program": "dft", "known_error": "On oxides and halides with a U in our tests, it told rightly whether a magnet has a net moment or is an antiferromagnet in 158 of 184, missed measured ordered moments by 0.3 μB on average, and gave an order to 10 of 11 that really have none. Its competing phases and elements may have used any of our builds. Put on one zero, their energies agreed within 0.13 meV per atom in nine of ten, but about one magnetic run in fifty ended in another state."}, "notes": ["The moments are spins alone, and a site's is that within a sphere whose radius is about 0.4 of its atom's shortest bond. That holds only a third to three quarters of a 4d or 5d ion's spin.", "A label such as Br1 counts that element's sites, in the structure's order.", "The polarisation is averaged over about 0.1 eV."], "caution": "Some of these results are doubtful; see the notes after them.", "values": {"magnetic_order": "ferromagnetic", "kind_of_order_is_decided_in_this_method": false, "net_moment_μB_per_formula_unit": 1.0, "magnetisation_T": 0.047, "site_moments_μB": {"Mo": 1.27, "Br1": -0.12, "Br2": -0.1, "Br3": -0.03}, "spin_polarisation_at_fermi_level_percent": 99, "whole_band_gap_of_the_insulating_spin_eV": 2.07, "list_of_orders": [{"order": "parallel spins", "energy_meV_per_magnetic_atom": 0}, {"order": "spins opposed in none of the Mo–Mo pairs at 6.55 Å, half at 7.17 Å and half at 7.25 Å", "energy_meV_per_magnetic_atom": 1.3}, {"order": "spins opposed in none of the Mo–Mo pairs at 6.55 Å, all at 7.17 Å and all at 7.25 Å", "energy_meV_per_magnetic_atom": 2.0}, {"order": "spins opposed in half of the Mo–Mo pairs at 6.55 Å, half at 7.17 Å and half at 7.25 Å", "energy_meV_per_magnetic_atom": 8.6}, {"order": "spins opposed in all of the Mo–Mo pairs at 6.55 Å, none at 7.17 Å and all at 7.25 Å", "energy_meV_per_magnetic_atom": 17.7}]}, "structure": {"cell": {"a": 9.834, "b": 8.652, "c": 11.628, "beta": 96.54}, "sites": [["K", "4e", 0, 0.5095, 0.25], ["Mo", "4c", 0.25, 0.25, 0], ["Br", "8f", 0.0176, 0.1679, 0.915], ["Br", "8f", 0.1752, 0.469, 0.5081], ["Br", "8f", 0.1854, 0.1987, 0.2017]], "relaxed_in": "r²SCAN+U+rVV10 (U = 2.7 eV on Mo)", "starting_structure": "a calculated one from the Alexandria database"}, "ground_state": {"method": "r²SCAN+U+rVV10", "program": "dft", "energy_above_hull_meV_per_atom": 106}, "notes_on_the_results": {"notes": ["By their coarse meshes of k-points, the list's energies can be several meV off.", "The magnetic order is undecided, since the lowest states are too close to rank with confidence. One of them has opposed spins and no net moment, and the values are for another.", "This is the lowest state found from 16 collinear starts. The list's distances and energies, per Mo, are from rougher runs with fewer k-points, on the structure relaxed from parallel spins. With the full k-points, and relaxed only where that promised a gain, the best other state of short period (spins opposed in none of the pairs at 6.55 Å, all at 7.17 Å and all at 7.25 Å) lies 2.2 meV per Mo higher. An order that turns over less often, as with two layers up and two down, or unevenly, as with one spin in four, lies closer to parallel spins, at +1.2 meV per Mo with the full k-points, but isn't counted as the best other state. The list leaves out further states, from +14.3 up.", "The electrons with a U may settle in several states, and this is the lowest that a search found in this cell.", "It is a half-metal, with its gap in the minority spin.", "The crystal comes out as a metal with its U, which suits insulators: a U favours moments, and an order of charges or orbitals that would open a gap can be missed."]}}